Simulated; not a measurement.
{"material": "amorphous Ge₂₉Sb₁₈S₅₃", "nominal_atomic_percent": {"Ge": 29.0, "S": 53.0, "Sb": 18.0}, "how_its_cells_were_made": "A learned potential (a NEP) cooled 6 melts of about 100 atoms (starting temperature 1200 K) at 0.7 K/ps, under 0.3 GPa, and another, PET-MAD, annealed them. VASP, in r²SCAN+rVV10 without spin, then relaxed each glass's atoms and volume at 0 K. The melts were cooled under a load, which was chosen to bring six trial glasses near their measured densities. So fast a quench leaves more disorder than a real glass has, and the composition may really crystallise or unmix.", "cell": "Number 1 of 6. One cell's values scatter about the glass's.", "atoms_in_the_cell": {"Ge": 29, "S": 53, "Sb": 18}, "structure": {"method": "A learned potential's quench, last relaxed in r²SCAN+rVV10 by our DFT code.", "cubic_cell_side_angstrom": 13.701, "positions_angstrom": {"Ge": [[5.11, 2.71, 8.67], [10.65, 11.13, 1.4], [4.17, 3.16, 6.43], [2.52, 0.61, 12.88], [13.59, 5.3, 2.56], [6.53, 5.29, 1.73], [10.06, 6.96, 3.23], [7.82, 10.77, 3.75], [7.0, 4.41, 5.11], [7.59, 13.06, 2.0], [4.0, 5.62, 6.45], [10.18, 12.71, 8.69], [12.53, 1.94, 6.54], [5.1, 9.03, 7.61], [4.52, 10.3, 4.47], [8.4, 9.44, 9.95], [2.01, 8.51, 3.5], [0.28, 6.68, 10.4], [2.75, 3.11, 12.19], [13.38, 4.17, 13.43], [9.52, 7.19, 13.2], [3.18, 5.66, 1.03], [3.32, 0.03, 7.95], [13.69, 1.67, 3.1], [11.49, 4.2, 11.64], [3.75, 6.08, 8.89], [2.22, 6.66, 5.16], [8.81, 3.41, 13.6], [7.99, 11.3, 12.6]], "S": [[6.97, 10.9, 1.66], [12.95, 10.4, 5.15], [3.83, 6.74, 12.89], [4.06, 9.1, 2.65], [5.95, 0.61, 1.33], [12.96, 13.45, 6.73], [8.7, 4.21, 6.5], [0.79, 7.26, 6.79], [6.62, 9.63, 5.17], [0.71, 2.77, 7.4], [11.89, 2.52, 4.52], [5.51, 11.02, 8.8], [8.07, 4.5, 3.11], [1.45, 7.01, 1.7], [4.25, 12.96, 12.18], [12.8, 13.16, 3.02], [10.82, 6.34, 1.2], [1.95, 5.21, 9.89], [7.89, 12.95, 4.23], [2.17, 10.01, 13.09], [0.54, 8.69, 9.61], [6.04, 6.29, 5.79], [9.28, 5.06, 11.85], [0.48, 2.98, 11.64], [12.23, 5.34, 9.68], [10.57, 8.58, 10.19], [7.09, 9.22, 11.72], [5.76, 2.58, 4.94], [3.43, 1.56, 9.63], [2.3, 0.09, 1.4], [3.16, 9.79, 6.11], [4.13, 8.11, 9.61], [12.43, 2.24, 1.02], [10.04, 10.93, 7.14], [6.31, 4.01, 13.58], [8.49, 1.62, 12.2], [7.78, 8.15, 8.31], [10.98, 2.59, 8.0], [11.0, 7.47, 6.85], [9.9, 10.03, 3.36], [8.52, 11.66, 10.11], [12.37, 6.91, 3.92], [0.54, 13.17, 12.19], [7.23, 7.19, 0.72], [11.96, 11.77, 9.97], [13.52, 7.12, 12.54], [4.3, 12.46, 4.01], [9.7, 13.28, 1.28], [2.38, 3.63, 0.84], [4.61, 5.61, 2.76], [5.44, 4.71, 9.7], [1.2, 4.73, 4.46], [10.0, 10.24, 13.18]], "Sb": [[9.79, 6.58, 8.8], [12.06, 9.64, 8.12], [0.75, 11.18, 3.28], [3.52, 10.82, 11.15], [9.0, 1.76, 6.75], [10.68, 1.55, 11.11], [12.83, 9.59, 1.56], [2.2, 1.46, 5.92], [12.05, 0.23, 13.37], [13.58, 9.66, 12.39], [12.81, 5.66, 6.08], [11.39, 12.3, 5.11], [1.89, 11.67, 8.82], [4.28, 12.34, 1.46], [13.67, 13.59, 9.74], [6.14, 6.24, 12.26], [7.18, 1.03, 8.96], [5.78, 12.85, 7.18]]}}, "density": {"method": "The volume that VASP's r²SCAN+rVV10 gave after the learned potential's quench.", "known_error": "It was about 4% under the measured density in 32 chalcogenide glasses and films.", "g_per_cm3": 3.87}, "thermal_conductivity": {"method": "Calculated by the harmonic theory of Allen and Feldman, in r²SCAN+rVV10 without spin, by our plane-wave PAW DFT code. That relaxed the cell's atoms again at its volume, to 0.003 eV/Å, and found its force constants by perturbation theory, at 300 eV and Γ. They were interpolated to 4×4×4 wavevectors, with the long-ranged forces of the Born charges. A mode's diffusivity sums its couplings to the others by the heat flux, and we gave that sum's delta function a Gaussian's standard deviation of 0.52 meV, which is four spacings of the lower half of the modes. The modes have Bose–Einstein statistics, and the structure is frozen at every temperature. Anharmonicity, the long free paths of sound waves, any electrons' heat and a film's interfaces are left out.", "known_error": "It usually reads low, and it failed its check on changes. For about 35 chalcogenide glasses and films at room temperature, it gave a median of about 0.75 of the measured value, and 0.6 to 1.15 for eight in ten. Most bulk selenides read about 0.7, as did Ge₂Sb₂Te₅, the best-measured film, while one laboratory's films and two Te-rich glasses mostly read high. It followed the changes among bulk Ge–Ga–Se glasses, but among like tellurides it did worse than assuming none. Other temperatures are unchecked, and many such glasses soften or crystallise below 600 K.", "at_300_k_w_per_m_k": 0.213, "along_x_y_and_z_at_300_k_w_per_m_k": [0.234, 0.191, 0.214], "by_temperature_w_per_m_k": {"100 K": 0.175, "150 K": 0.195, "200 K": 0.204, "250 K": 0.21, "300 K": 0.213, "400 K": 0.216, "500 K": 0.218, "600 K": 0.219}}, "dielectric_response": {"method": "Perturbation theory in r²SCAN+rVV10 by our DFT code, on one shifted k-point, with the ions' part from the harmonic modes at Γ. One soft mode can dominate that part in a cell.", "known_error": "These weren't checked against measurements, and defect levels in a quenched cell's gap can inflate them. In 99 chalcogenide cells the electronic constant was a median 6% above that of a method in VASP, and the static one 9%. In this cell, the program warned that the k-points may be too few for this response.", "electronic_dielectric_constant": 9.04, "static_dielectric_constant": 19.8, "mean_born_charges_e": {"Ge": 2.34, "S": -2.07, "Sb": 2.32}}, "run_times": ["r²SCAN+rVV10 relaxation, perturbation theory with a field and Allen–Feldman sums in our DFT code (100 atoms): 573 s on 16 vCPUs (AMD EPYC)."]}